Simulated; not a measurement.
{"property": "how strain changes a hop's barrier", "host": "zinc-blende BN", "formula": "BN", "defect": "Zr on a site of B paired with a vacancy of B", "symbol": "Zr_B–v_B", "method": "Plane-wave PAW DFT, in a supercell of 256 sites with one k-point away from Γ, Gaussian smearing of 0.01 eV and no symmetry, at 0 K and without vibrations, dispersion or spin–orbit coupling. The starts are the lowest form and the highest saddle of the lowest path for long-range travel that a search with elastic bands had found in r²SCAN, without strain and with an older build. That path keeps the vacancy within 3.7 Å of the guest. r²SCAN relaxed the atoms to 0.005 eV/Å without strain, and to 0.01 at each strain of the series. The saddle, to twice those forces, came from a minimum-mode search that tested its curvature and order once but not its ends, and was mostly followed by relaxations across that mode and our own Newton steps along it. HSE06 and PBEsol each moved the atoms again, without strain. Each method has its own lattice and elastic constants, and its cutoff's middle is 570 eV in r²SCAN, 510 eV in HSE06 and 510 eV in PBEsol. Each relaxed cell was searched for lower electronic states. A strained one starts from the unstrained structure and magnetic order, so another form may come lower under strain. Dipoles come from the stress less the perfect supercell's, averaged over the defect's own symmetry. Charged formation energies have Kumagai and Oba's correction, with r²SCAN's static permittivity and its slope in the strain. Their dipoles take the band edge's own slope, in place of the program's estimated offset. A barrier is a plain difference of energies.", "known_error": "This kind missed its check against measurements. The main methods missed five measured migration volumes, all small, by 93% of their mean size on average. Only one was in a host with a gap, germanium, where r²SCAN has the right sign but over twice the size. No saddle's anisotropy was checked. A migration volume can depend on the supercell's size, mostly in oxides and Ge. In r²SCAN a larger supercell changed 13 of 77 migration volumes by over 10% and 0.5 Å³, with a median of 19% among those. Ten of them were among the 32 in oxides, and two among the five in Ge.", "definitions": "Strain and stress are positive in tension. The conventional cell's a lies along x and its b in the plane of x and y, and tensors are listed as xx, yy, zz, yz, xz and xy. The elastic dipole is minus the formation energy's slope in the strain, with the atoms' chemical potentials fixed. The relaxation volume is that energy's slope in the pressure, where 1 Å³ is 6.24 meV/GPa. It's the crystal's change of volume at a fixed number of sites. An atom's listed neighbours are only its nearest, and may leave out bonds that are over about a tenth longer. So these volumes and the series leave out the new site that a vacancy's atom may take elsewhere, which its formation volume and enthalpy would include. A charged defect's values depend on where its electrons go, and have the Fermi level tied to the valence band's top unless they name the conduction band. Where a strain splits either edge, dipoles and slopes take its mean. The barrier is the saddle's energy over the lowest form's, which needn't lie beside it, and leaves out the defect's formation. The migration dipole is the saddle's less the mean over the lowest form's orientations, and a positive migration volume means that pressure raises the barrier. Under biaxial strain the crystal is a film on the named plane with a free face, and under uniaxial stress a bar along the named direction with free sides, both by linear elasticity. Slopes are for the printed orientation under each equivalent plane or direction. The series takes at each sign the one that lowers the energy most, as if the defect could turn, and does so for the form and the saddle separately, so it gives the easiest copy of this hop, which needn't be enough for long-range travel. The barrier's slopes hold only while a strain splits the lowest form's orientations by less than kT.", "notes": ["This charge needn't be the stable one at a given Fermi level."], "host_crystal": {"space_group": "F-43m", "a_b_c_Å": {"r²SCAN": [3.61, 3.61, 3.61], "HSE06": [3.596, 3.596, 3.596], "PBEsol": [3.606, 3.606, 3.606]}, "volume_per_atom_Å3": {"r²SCAN": 5.88, "HSE06": 5.81, "PBEsol": 5.86}, "bulk_modulus_GPa": {"r²SCAN": 390, "HSE06": 404, "PBEsol": 386}, "elastic_constants_in_r²SCAN_GPa": {"C11": 823, "C12": 174, "C44": 467}, "band_gap_eV": {"r²SCAN": 5.0, "HSE06": 5.8, "PBEsol": 4.29}, "gap_under_pressure_meV_per_GPa": {"r²SCAN": 3.3, "HSE06": 3.3, "PBEsol": 2.7}}, "lowest_form": {"charge": -2, "net_spin_μB": 0, "structure_in_r²SCAN": {"point_group_within_0.04_Å": "m", "in_words": "One Zr lies between the sites, with 1 N at 1.77 Å, 2 N at 2.02 Å, 2 N at 2.19 Å, 2 B at 2.28 Å and 2 N at 2.56 to 2.57 Å. A site of B, which in the perfect crystal has 4 neighbours at a mean 1.56 Å, is empty, with 1 N at 1.58 Å, 2 N at 1.85 Å and 1 N at 2.05 Å from its middle. A site of B, which in the perfect crystal has 4 neighbours at a mean 1.56 Å, is empty, with 3 N at 1.69 to 1.74 Å and 1 N at 1.94 Å from its middle. The host's other largest moves are N by 0.64 Å.", "nearest_atoms_Å": ["Zr -0.12 -0.12 0.14", "N -1.74 -1.74 -1.02", "N 1.92 1.92 -1.07", "N 1.92 -0.07 0.96", "N -0.07 1.92 0.96", "N 0.12 0.12 -1.60", "N 0.22 -1.91 1.01", "N -1.91 0.22 1.01", "B 1.09 -0.96 1.88", "B -0.96 1.09 1.88", "N 0.05 0.05 2.69"]}, "Bader_charges_and_volumes_in_r²SCAN": "Zr +2.30 e and 9.1 Å³; the perfect host's B +2.26 e and 1.5 Å³; the perfect host's N -2.26 e and 10.3 Å³", "elastic_dipole_eV": {"r²SCAN": [32.5, 32.5, 58.1, -6.4, -6.4, -15.0], "HSE06": [32.7, 32.7, 58.6, -6.1, -6.1, -15.1], "PBEsol": [30.5, 30.5, 54.4, -6.6, -6.6, -14.5]}, "relaxation_volume_Å3": {"r²SCAN": 16.8, "HSE06": 16.4, "PBEsol": 16.0}, "relaxation_volume_with_the_Fermi_level_at_the_conduction_band_Å3": {"r²SCAN": 15.8, "HSE06": 15.3, "PBEsol": 15.1}}, "saddle": {"charge": -2, "net_spin_μB": 0, "structure_in_r²SCAN": {"point_group_within_0.04_Å": "1", "in_words": "One Zr lies between the sites, with 3 N at 1.84 to 1.92 Å, 2 B at 2.28 to 2.29 Å, 4 N at 2.28 to 2.53 Å and 2 B at 2.51 to 2.62 Å. One B lies between the sites, with 1 N at 1.42 Å and 1 N at 1.57 Å. A site of B, which in the perfect crystal has 4 neighbours at a mean 1.56 Å, is empty, with 1 N at 1.58 Å and 3 N at 1.92 to 2.04 Å from its middle. A site of B, which in the perfect crystal has 4 neighbours at a mean 1.56 Å, is empty, with 4 N at 1.60 to 1.72 Å from its middle. A site of B, which in the perfect crystal has 4 neighbours at a mean 1.56 Å, is empty, with 4 N at 1.65 to 1.70 Å from its middle. The host's other largest moves are N by 0.52 Å, N by 0.39 Å and N by 0.36 Å.", "nearest_atoms_Å": ["Zr -0.23 -1.27 0.30", "B 0.54 1.03 -0.35", "N 0.20 0.94 1.02", "N 1.99 1.11 -0.95", "N -1.61 -2.62 -0.91", "N 0.31 2.75 -0.96", "N 0.31 -0.55 -1.31", "N -1.69 2.86 1.00", "N -1.65 0.89 -0.98", "N 2.03 -0.96 1.02", "N 0.40 -2.89 1.12", "N -1.84 -0.62 1.10", "B -0.81 0.24 1.90", "B 1.25 -1.84 1.96", "N 0.19 -0.86 2.76", "B 1.14 -1.63 -1.91"]}, "Bader_charges_and_volumes_in_r²SCAN": "Zr +2.27 e and 9.0 Å³; B +2.15 e and 2.0 Å³", "elastic_dipole_eV": {"r²SCAN": [37.0, 36.6, 59.3, -15.2, -5.5, -12.5], "HSE06": [37.4, 35.9, 59.6, -15.9, -6.1, -12.5], "PBEsol": [34.4, 34.0, 55.7, -15.4, -6.3, -12.0]}, "relaxation_volume_Å3": {"r²SCAN": 18.2, "HSE06": 17.6, "PBEsol": 17.2}, "relaxation_volume_with_the_Fermi_level_at_the_conduction_band_Å3": {"r²SCAN": 17.1, "HSE06": 16.5, "PBEsol": 16.3}}, "hop": {"largest_moves_between_its_ends": "B by (1.8, -1.7, 0.0) Å and Zr by (-0.7, -0.6, -0.2) Å", "barrier_eV": {"r²SCAN": 5.15, "HSE06": 5.24, "PBEsol": 4.86}, "migration_dipole_eV": {"r²SCAN": [-4.0, -4.4, 18.3, -15.2, -5.5, -12.5], "HSE06": [-3.9, -5.4, 18.3, -15.9, -6.1, -12.5], "PBEsol": [-4.0, -4.4, 17.3, -15.4, -6.3, -12.0]}, "migration_volume_Å3": {"r²SCAN": 1.4, "HSE06": 1.2, "PBEsol": 1.2}, "slopes_of_the_barrier": {"meV_per_%_of_biaxial_strain": {"(0 0 1)": {"r²SCAN": 161, "HSE06": 174, "PBEsol": 164}, "(0 1 0)": {"r²SCAN": -162, "HSE06": -167, "PBEsol": -153}, "(1 0 0)": {"r²SCAN": -156, "HSE06": -146, "PBEsol": -148}}, "meV_per_%_of_strain_under_uniaxial_stress": {"[1 1 0]": {"r²SCAN": 206, "HSE06": 211, "PBEsol": 201}, "[1 -1 0]": {"r²SCAN": -44, "HSE06": -36, "PBEsol": -35}, "[1 0 -1]": {"r²SCAN": -136, "HSE06": -145, "PBEsol": -139}, "[0 1 1]": {"r²SCAN": 72, "HSE06": 84, "PBEsol": 77}, "[0 1 -1]": {"r²SCAN": -229, "HSE06": -231, "PBEsol": -227}, "[1 0 1]": {"r²SCAN": -27, "HSE06": -24, "PBEsol": -16}}}, "classical_rates_with_an_assumed_prefactor_of_1e13_per_s": {"at_400_°C": {"log10_of_hops_per_s": {"r²SCAN": -25.6, "HSE06": -26.2, "PBEsol": -23.4}, "factor_at_1_GPa_of_pressure": {"r²SCAN": 0.86, "HSE06": 0.88, "PBEsol": 0.88}, "range_of_the_methods_in_decades": 2.8}}}, "agreement_of_the_methods": "Each of the defect's volumes and slopes has 3 methods. Of the 14 that aren't close to zero, they agree on every sign, and their range is a median 6% of the largest size. With r²SCAN in a supercell of 512 sites with its own shape and k-point, the migration volume is 1.3 Å³ against 1.4, which differs by 0% of the host's volume per atom. Its dipole's components change by up to 0.1 eV and its principal values by 0.2, of at most 25.9. The barrier there is 5.15 eV again.", "series_in_r²SCAN": {"hydrostatic_pressure": {"volume_change_%": [-1.5, 0.0, 1.5], "pressure_GPa": [6.04, 0.0, -5.69], "lowest_form": {"mean_distance_from_Zr_to_its_1_nearest_N_Å": [1.767, 1.774, 1.781], "mean_distance_from_an_empty_site_of_B_to_its_neighbours_Å": [1.796, 1.806, 1.818]}, "saddle": {"mean_distance_from_Zr_to_its_3_nearest_N_Å": [1.889, 1.896, 1.903], "mean_distance_from_an_empty_site_of_B_to_its_neighbours_less_any_that_has_left_its_site_Å": [1.728, 1.739, 1.75]}, "barrier_eV": [5.199, 5.149, 5.099]}, "biaxial_strain_on_(0 0 1)_unless_another_is_named": {"strain_%": [-2.0, -1.0, 0.0, 1.0, 2.0], "stress_GPa": [-19.91, -9.59, 0.0, 8.9, 17.17], "volume_change_per_unit_strain": 1.58, "lowest_form": {"plane": ["(0 0 1)", "(0 0 1)", null, "(0 1 0)", "(0 1 0)"], "mean_distance_from_Zr_to_its_1_nearest_N_Å": [1.76, 1.767, 1.774, 1.781, 1.789], "mean_distance_from_an_empty_site_of_B_to_its_neighbours_Å": [1.787, 1.796, 1.806, 1.82, 1.832]}, "saddle": {"plane": ["(0 0 1)", "(0 0 1)", null, "(0 1 0)", "(0 1 0)"], "mean_distance_from_Zr_to_its_3_nearest_N_Å": [1.882, 1.889, 1.896, 1.904, 1.912], "mean_distance_from_an_empty_site_of_B_to_its_neighbours_less_any_that_has_left_its_site_Å": [1.717, 1.727, 1.739, 1.75, 1.762]}, "barrier_eV": [5.356, 5.241, 5.149, 5.098, 5.025]}, "uniaxial_stress_along_[1 1 0]_unless_another_is_named": {"strain_%": [-1.0, 0.0, 1.0], "stress_GPa": [-9.6, 0.0, 8.99], "volume_change_per_unit_strain": 0.79, "lowest_form": {"direction": ["[1 1 0]", null, "[1 0 -1]"], "mean_distance_from_Zr_to_its_1_nearest_N_Å": [1.772, 1.774, 1.78], "mean_distance_from_an_empty_site_of_B_to_its_neighbours_Å": [1.802, 1.806, 1.812]}, "saddle": {"direction": ["[1 1 0]", null, "[0 1 -1]"], "mean_distance_from_Zr_to_its_3_nearest_N_Å": [1.894, 1.896, 1.903], "mean_distance_from_an_empty_site_of_B_to_its_neighbours_less_any_that_has_left_its_site_Å": [1.733, 1.739, 1.745]}, "barrier_eV": [5.216, 5.149, 5.046]}}, "run_times": ["r²SCAN relaxation and search for lower states of the perfect supercell, in the DFT code (256 atoms): 100 s on 8 vCPUs (AMD EPYC).", "r²SCAN relaxation and search for lower states, in the DFT code (255 atoms): 200 s on 8 vCPUs (AMD EPYC 9755).", "r²SCAN relaxations and searches for lower states under strain of the perfect supercell, in the DFT code, 6 runs (256 atoms): 153 to 380 s each on 8 vCPUs (AMD EPYC).", "r²SCAN relaxations and searches for lower states under strain, in the DFT code (255 atoms): 1,525 s on 8 vCPUs (AMD EPYC 9755).", "r²SCAN saddle search and search for lower states, in the DFT code (255 atoms): 879 s on 8 vCPUs (AMD EPYC 9755).", "r²SCAN saddle searches and searches for lower states under strain, in the DFT code (255 atoms): 1,754 s on 8 vCPUs (AMD EPYC 9755).", "HSE06 relaxation and search for lower states of the perfect supercell, in the DFT code (256 atoms): 29 s on one H200.", "HSE06 relaxation and search for lower states, in the DFT code (255 atoms): 30 s on one H100.", "HSE06 saddle search and search for lower states, in the DFT code (255 atoms): 46 s on one H100.", "PBEsol relaxation and search for lower states of the perfect supercell, in the DFT code (256 atoms): 63 s on 8 vCPUs (AMD EPYC).", "PBEsol relaxation and search for lower states, in the DFT code (255 atoms): 97 s on 8 vCPUs (AMD EPYC 9755).", "PBEsol saddle search and search for lower states, in the DFT code (255 atoms): 182 s on 8 vCPUs (AMD EPYC 9755).", "r²SCAN relaxation and search for lower states of the perfect supercell, in the DFT code (512 atoms): 423 s on 16 vCPUs (Intel Xeon).", "r²SCAN relaxation and search for lower states, in the DFT code (511 atoms): 717 s on 16 vCPUs (Intel Xeon Platinum 8488C).", "r²SCAN saddle search and search for lower states, in the DFT code (511 atoms): 771 s on 16 vCPUs (Intel Xeon 6975P-C)."]}